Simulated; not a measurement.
{"material": "amorphous SiO₂/largely crystalline HfO₂ with an oxide layer of 75% Sc and 25% Ta", "family": "dipole layers between amorphous silica and largely crystalline hafnia", "design": {"dopant": "Ta", "codopant": "Sc", "share": 75}, "added_cations_1e14_per_cm2": {"Sc": 5.44, "Ta": 1.81}, "method": "Learned potentials made this structure. NEP89 quenched the two films, and PET-MAD relaxed them, and then, with every mass set to 25 u, melted the middle of the stack at 5000 K, held it at 3200 K for 4.5 ps, cooled it to 1400 K in 9 ps and then to 100 K, and relaxed it. r²SCAN at 500 eV (PAW, Γ point, dipole correction) then relaxed it for up to 12 steps, towards 0.12 eV/Å. Atoms tagged 0 stayed where the potentials put them, and those tagged 2 moved as one body. The undoped stacks' and crystalline oxides' values were calculated beforehand in the DFT code, with the same PAW files. A threshold shift is the vacuum step of a blank, which is the same stack with a layer of HfO₂, less this stack's.", "check_against_measurements": "This method missed its check: for six elements, differences between mean shifts were 0.32 V off, where 0.25 was allowed and predicting no change gives 0.44. That supports a large change's direction, and not its size. The other quantities are unchecked. Measured with Sc alone, in other stacks: −0.05 V for a whole film of its oxide, with fixed charge taken out (Adachi et al., ECS Transactions 11(4), 157, 2007).", "limits": "There is no silicon channel, gate metal or fixed charge, and the layer was put at the interface by hand. The potentials have no explicit long-range electrostatics. PET-MAD's energies favour large dipoles more than r²SCAN's do, so it probably exaggerates differences between layers. The slab's free faces can set its gap. The melt's height is fixed by an assumed volume for each oxide, which the added thickness mostly repeats.", "note": "This is one small glass. Its step scatters from glass to glass by 0.6 to 1.2 V, depending on the layer, so only the mean of many is a prediction. A state's shares are as the DFT code divides it among the atoms, and another division would give other shares.", "zero_of_the_shifts": "The blank only adds HfO₂ to HfO₂, which should shift nothing, yet its vacuum step lies 0.26 ± 0.05 V from that of the stack with no layer, for an unknown cause. So the zero of these shifts is unsure by about that much, and those from the blank were mostly more negative than the measured ones. This layer's mean shift is negative from the blank and positive from the stack with no layer, so the calculation doesn't show which way it moves a threshold.", "threshold_shift_of_all_cells_V": {"mean": -0.131, "standard_error": 0.081, "cells": 126, "mean_from_the_stack_with_no_layer": 0.129}, "r2SCAN": {"vacuum_step_hafnia_less_silica_eV": 0.531, "slab_gap_eV": 3.335, "highest_filled_state_shares": {"Si": 0.0, "O": 0.96, "Hf": 0.03, "Sc": 0.0, "Ta": 0.01}, "lowest_empty_state_shares": {"Si": 0.12, "O": 0.43, "Hf": 0.0, "Sc": 0.44, "Ta": 0.01}, "threshold_shift_V": -1.797, "largest_force_left_eV_per_angstrom": 0.085, "dopants": {"Sc": {"effective_coordination_number": 3.92, "oxygen_bond_angstrom": 2.014, "share_of_its_oxygens_on_Si": 0.75, "share_of_its_oxygens_on_Hf": 0.15}, "Ta": {"effective_coordination_number": 5.25, "oxygen_bond_angstrom": 1.952, "share_of_its_oxygens_on_Si": 0.55, "share_of_its_oxygens_on_Hf": 0.36}}, "Si_O_Si_bridges": 37, "oxygens_on_one_Si": 22, "O_O_bonds": 0}, "structure_from_the_learned_potentials": {"cell_angstrom": [10.5, 10.5, 29.0], "elements": "Si O Si O O O O O O Si O O Si O O O Si O O O Si O O O Si O O O O O Si O Si Si Si Si Si Si O O O O O Si Si O O O Si O O Si O Si Si O O Si O Si O O O O Si O O O O O Si O O O O Hf O O O O Hf O O Hf O Hf Hf O O O O O Hf O Hf O Hf O Hf Hf Hf O Hf O Hf O Hf O Hf O O Hf O O Hf O Hf O O O O O O Hf Hf Hf Hf O O O O Hf O O O O O O O O O Hf O O Sc Ta O O Sc O Sc O Sc Sc O Sc O O O O O Ta O O O O", "tags": "1101011001111011100000001111101011110001110010010010100110011011100100011222211212221212111121121112121222112221121122111211122112222222111122121111111111111111111111", "positions_angstrom": [[9.279, 5.638, 16.668], [4.658, 1.088, 10.855], [9.562, 9.841, 6.488], [2.41, 8.157, 13.635], [8.583, 8.67, 5.88], [10.435, 0.271, 10.434], [8.544, 1.875, 9.783], [3.155, 3.699, 8.043], [9.185, 4.072, 5.783], [6.199, 6.848, 12.081], [1.985, 7.96, 10.469], [8.604, 0.014, 12.636], [7.283, 8.442, 9.749], [2.905, 9.26, 7.775], [0.281, 9.229, 12.46], [7.984, 4.185, 12.049], [1.668, 9.58, 13.343], [1.441, 1.63, 7.478], [7.373, 2.01, 5.962], [2.531, 6.176, 7.493], [7.741, 3.559, 6.414], [5.068, 5.57, 7.772], [2.299, 7.861, 5.552], [6.284, 1.317, 8.234], [3.009, 3.531, 12.926], [0.797, 2.729, 9.59], [9.979, 2.378, 11.811], [8.521, 2.493, 13.94], [6.094, 3.224, 10.025], [8.574, 0.166, 7.505], [6.739, 6.166, 14.874], [7.752, 3.458, 8.07], [3.11, 1.033, 11.305], [7.185, 2.456, 9.152], [9.305, 3.53, 12.697], [9.583, 9.817, 11.556], [7.122, 0.737, 6.978], [2.515, 6.272, 5.875], [0.587, 4.054, 7.498], [5.288, 6.757, 15.204], [2.39, 6.799, 18.248], [3.493, 5.587, 9.869], [2.121, 0.061, 5.574], [1.067, 1.28, 5.91], [7.849, 3.452, 15.221], [4.037, 5.784, 5.398], [10.129, 0.573, 5.575], [4.845, 7.73, 12.316], [3.575, 5.255, 8.327], [0.416, 9.106, 6.999], [2.728, 10.395, 12.373], [7.108, 8.424, 6.579], [9.123, 4.388, 15.479], [5.492, 5.781, 6.212], [1.964, 9.177, 6.449], [6.961, 7.181, 10.698], [5.063, 9.757, 17.895], [1.657, 3.068, 8.215], [7.347, 8.009, 8.138], [10.109, 1.889, 10.3], [8.71, 8.969, 10.447], [6.373, 9.893, 6.419], [2.6, 0.443, 9.837], [7.149, 6.854, 13.413], [7.635, 1.071, 13.362], [0.985, 2.749, 5.2], [1.237, 5.369, 5.327], [6.063, 9.473, 9.759], [6.233, 7.219, 5.946], [6.572, 4.59, 5.886], [0.334, 4.105, 5.898], [6.738, 4.504, 14.625], [7.867, 6.474, 16.076], [2.36, 8.208, 21.979], [0.597, 3.275, 23.794], [4.109, 7.094, 22.266], [5.855, 5.688, 21.78], [9.363, 1.734, 18.29], [4.083, 1.588, 19.989], [7.614, 0.468, 23.731], [5.76, 0.16, 19.691], [4.105, 3.279, 23.792], [0.604, 0.466, 23.737], [4.103, 1.843, 22.268], [7.376, 2.486, 16.358], [0.609, 7.092, 22.272], [9.269, 5.508, 19.711], [7.601, 3.277, 23.79], [7.582, 1.54, 20.142], [6.034, 1.465, 18.162], [2.29, 9.257, 18.122], [0.669, 1.566, 20.093], [9.352, 4.427, 23.367], [9.065, 4.424, 17.87], [5.88, 5.517, 19.627], [2.348, 0.431, 21.782], [9.339, 0.206, 19.621], [0.513, 6.847, 20.12], [7.584, 2.851, 18.448], [2.351, 4.426, 23.368], [2.316, 0.182, 19.65], [5.853, 2.959, 21.972], [0.647, 8.111, 18.542], [4.102, 5.718, 23.734], [0.599, 1.841, 22.265], [4.116, 8.526, 23.794], [7.658, 8.229, 18.013], [0.607, 9.542, 19.995], [5.854, 4.428, 23.361], [7.609, 8.527, 23.792], [5.86, 8.211, 21.971], [4.005, 8.117, 18.586], [0.538, 4.336, 19.672], [9.352, 5.687, 21.787], [2.398, 5.341, 19.628], [0.73, 2.744, 16.273], [9.362, 9.679, 23.363], [9.363, 8.209, 21.979], [7.612, 4.288, 19.941], [4.159, 4.324, 19.889], [5.842, 7.112, 18.238], [0.614, 8.524, 23.8], [10.416, 4.454, 13.275], [4.19, 2.84, 18.309], [0.684, 2.789, 18.306], [7.605, 1.843, 22.261], [5.862, 9.676, 23.362], [7.667, 6.839, 20.084], [4.035, 9.48, 20.107], [5.857, 0.434, 21.78], [7.6, 5.72, 23.739], [7.609, 7.094, 22.267], [4.106, 0.468, 23.736], [2.35, 2.955, 21.982], [9.358, 0.434, 21.776], [2.346, 5.683, 21.784], [9.525, 9.294, 18.102], [6.826, 1.809, 12.219], [4.124, 6.803, 20.161], [9.33, 6.817, 18.005], [0.603, 5.716, 23.744], [2.361, 9.677, 23.368], [7.466, 9.546, 19.552], [9.351, 2.961, 21.974], [4.611, 0.082, 9.211], [6.126, 3.557, 11.884], [2.505, 2.461, 11.764], [6.744, 0.612, 14.564], [3.089, 6.642, 11.479], [4.29, 1.797, 16.399], [1.527, 9.334, 9.367], [5.592, 5.375, 11.849], [0.787, 4.354, 15.045], [4.292, 8.196, 14.255], [0.314, 5.927, 16.211], [2.284, 1.508, 15.729], [2.493, 3.952, 18.064], [2.404, 3.115, 14.374], [4.538, 9.825, 15.32], [7.187, 9.557, 16.639], [4.619, 3.199, 12.941], [5.757, 0.343, 16.289], [1.483, 0.04, 14.624], [2.224, 1.425, 18.012], [2.684, 5.072, 12.64], [5.856, 4.069, 18.097]]}, "structure_after_r2SCAN": {"cell_angstrom": [10.5, 10.5, 29.0], "elements": "Si O Si O O O O O O Si O O Si O O O Si O O O Si O O O Si O O O O O Si O Si Si Si Si Si Si O O O O O Si Si O O O Si O O Si O Si Si O O Si O Si O O O O Si O O O O O Si O O O O Hf O O O O Hf O O Hf O Hf Hf O O O O O Hf O Hf O Hf O Hf Hf Hf O Hf O Hf O Hf O Hf O O Hf O O Hf O Hf O O O O O O Hf Hf Hf Hf O O O O Hf O O O O O O O O O Hf O O Sc Ta O O Sc O Sc O Sc Sc O Sc O O O O O Ta O O O O", "tags": "1101011001111011100000001111101011110001110010010010100110011011100100011222211212221212111121121112121222112221121122111211122112222222111122121111111111111111111111", "positions_angstrom": [[9.154, 5.474, 16.647], [4.642, 1.021, 10.982], [9.562, 9.841, 6.488], [2.397, 8.023, 13.477], [8.583, 8.67, 5.88], [10.444, 0.234, 10.411], [8.558, 1.85, 9.757], [3.155, 3.699, 8.043], [9.185, 4.072, 5.783], [6.201, 6.756, 12.046], [2.073, 7.986, 10.444], [8.571, -0.087, 12.566], [7.311, 8.413, 9.748], [2.905, 9.26, 7.775], [0.257, 9.118, 12.4], [7.962, 4.062, 12.04], [1.627, 9.454, 13.3], [1.441, 1.63, 7.478], [7.373, 2.01, 5.962], [2.531, 6.176, 7.493], [7.741, 3.559, 6.414], [5.068, 5.57, 7.772], [2.299, 7.861, 5.552], [6.284, 1.317, 8.234], [2.971, 3.482, 12.957], [0.786, 2.716, 9.583], [9.977, 2.291, 11.816], [8.492, 2.338, 13.927], [6.072, 3.158, 10.029], [8.574, 0.166, 7.505], [6.67, 5.988, 14.808], [7.752, 3.458, 8.07], [3.061, 1.007, 11.334], [7.194, 2.451, 9.157], [9.27, 3.416, 12.714], [9.586, 9.748, 11.508], [7.122, 0.737, 6.978], [2.515, 6.272, 5.875], [0.587, 4.054, 7.498], [5.205, 6.551, 15.104], [2.234, 6.645, 18.194], [3.477, 5.57, 9.869], [2.121, 0.061, 5.574], [1.067, 1.28, 5.91], [7.768, 3.279, 15.188], [4.037, 5.784, 5.398], [10.129, 0.573, 5.575], [4.856, 7.647, 12.283], [3.575, 5.255, 8.327], [0.416, 9.106, 6.999], [2.624, 10.358, 12.354], [7.108, 8.424, 6.579], [9.028, 4.214, 15.464], [5.492, 5.781, 6.212], [1.964, 9.177, 6.449], [6.983, 7.149, 10.688], [4.848, 9.643, 17.836], [1.657, 3.068, 8.215], [7.347, 8.009, 8.138], [10.114, 1.854, 10.295], [8.774, 8.895, 10.37], [6.373, 9.893, 6.419], [2.627, 0.474, 9.824], [7.136, 6.715, 13.386], [7.593, 0.929, 13.346], [0.985, 2.749, 5.2], [1.237, 5.369, 5.327], [6.142, 9.494, 9.802], [6.233, 7.219, 5.946], [6.572, 4.59, 5.886], [0.334, 4.105, 5.898], [6.681, 4.328, 14.526], [7.751, 6.284, 16.031], [2.187, 8.04, 21.925], [0.424, 3.107, 23.74], [3.936, 6.926, 22.212], [5.682, 5.52, 21.726], [9.2, 1.573, 18.243], [3.921, 1.424, 19.93], [7.44, 0.3, 23.677], [5.583, 0.004, 19.646], [3.932, 3.111, 23.738], [0.431, 0.298, 23.683], [3.93, 1.676, 22.213], [7.238, 2.32, 16.306], [0.436, 6.924, 22.218], [9.115, 5.34, 19.672], [7.428, 3.109, 23.736], [7.413, 1.383, 20.087], [5.885, 1.309, 18.105], [2.122, 9.108, 18.075], [0.509, 1.402, 20.03], [9.179, 4.259, 23.313], [8.909, 4.259, 17.832], [5.706, 5.354, 19.572], [2.175, 0.263, 21.728], [9.17, 0.046, 19.576], [0.352, 6.682, 20.064], [7.428, 2.695, 18.419], [2.178, 4.258, 23.313], [2.157, 0.018, 19.604], [5.68, 2.791, 21.918], [0.487, 7.961, 18.501], [3.929, 5.55, 23.679], [0.426, 1.673, 22.211], [3.943, 8.359, 23.74], [7.508, 8.037, 18.038], [0.444, 9.382, 19.947], [5.681, 4.26, 23.307], [7.436, 8.359, 23.738], [5.687, 8.043, 21.916], [3.835, 7.964, 18.544], [0.373, 4.168, 19.618], [9.179, 5.519, 21.732], [2.233, 5.188, 19.574], [0.595, 2.553, 16.221], [9.189, 9.512, 23.309], [9.19, 8.041, 21.924], [7.446, 4.133, 19.9], [3.992, 4.154, 19.826], [5.663, 6.962, 18.184], [0.441, 8.356, 23.745], [10.373, 4.352, 13.287], [4.028, 2.691, 18.264], [0.527, 2.618, 18.27], [7.432, 1.675, 22.207], [5.689, 9.508, 23.308], [7.509, 6.695, 20.0], [3.873, 9.309, 20.064], [5.684, 0.266, 21.726], [7.427, 5.552, 23.685], [7.436, 6.926, 22.212], [3.933, 0.3, 23.681], [2.177, 2.787, 21.928], [9.185, 0.266, 21.722], [2.173, 5.515, 21.73], [9.349, 9.126, 18.074], [6.796, 1.711, 12.22], [3.95, 6.63, 20.1], [9.185, 6.643, 17.966], [0.43, 5.548, 23.69], [2.188, 9.509, 23.313], [7.29, 9.393, 19.516], [9.178, 2.794, 21.92], [4.66, 0.094, 9.31], [6.09, 3.46, 11.908], [2.473, 2.445, 11.76], [6.706, 0.42, 14.526], [3.062, 6.619, 11.509], [4.151, 1.64, 16.34], [1.548, 9.348, 9.371], [5.602, 5.288, 11.785], [0.71, 4.197, 15.081], [4.248, 8.045, 14.226], [0.192, 5.776, 16.2], [2.181, 1.342, 15.723], [2.328, 3.803, 18.002], [2.336, 3.017, 14.374], [4.448, 9.684, 15.23], [7.004, 9.376, 16.649], [4.581, 3.144, 12.972], [5.647, 0.19, 16.262], [1.408, -0.179, 14.63], [2.086, 1.272, 17.958], [2.687, 5.027, 12.66], [5.702, 3.911, 18.048]]}, "run_times": ["melt and quench of 2 cells with the learned potential PET-MAD, 64 runs (166 atoms): 2,144 to 5,477 s each on 4 vCPUs (AMD EPYC, Intel Xeon).", "r²SCAN relaxation, 127 runs (166 atoms): 121 to 1,001 s each on 16 vCPUs (AMD EPYC, Intel Xeon).", "HSE06 single point, 4 runs (166 atoms): 422 to 528 s each on 16 vCPUs (AMD EPYC)."]}